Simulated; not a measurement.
{"series": "recombinative desorption, as the reaction changes (crystal: Si; face: (001)-2×1; cover of the other sites: H; site: neighbouring atoms of two dimers in one row; strain: strained by −1.5% in its plane)", "what_changes": "the reaction", "about": "These values are gathered from the members' own records, and the series may have further members that aren't given here. A pair of members is compared in the methods that have both. The methods disagree on it if two put it in opposite orders, each by more than any stated margin, and it's otherwise too close to tell if one is within that margin. Signs are counted likewise. A percentage is null where the mean size is within the margin. Agreement between methods doesn't show that they're right.", "quantities": [{"quantity": "the reaction energy, in eV", "methods_and_checks": ["Plane-wave PAW DFT on slabs in the DFT code, with no zero-point terms. A learned potential proposed the structures, r²SCAN+rVV10 converged them, and any other method is a single point on those. This sort of step missed our check against measurements. Against 6 measured barriers to the desorption of H₂ from Si, Ge and diamond, and of HCl and HBr from Ge, with zero-point terms added and the lowest of our mechanisms for each, r²SCAN+rVV10 was off by 0.33 eV on average (15% of their mean size), and too high in 4. On the same structures the error was 0.34 eV (15%) in HSE06-D3(BJ), 0.43 eV (19%) in rev-vdW-DF2, 0.49 eV (21%) in RPBE. Of 8 differences over 0.3 eV between those cases, r²SCAN+rVV10 had the right sign in 8, and was off by 0.63 eV (39%) on average. Most of the references rest on desorption peaks with an assumed prefactor, and are uncertain by about 15%. The largest misses, on diamond, are each for one mechanism. RPBE has no dispersion term, so can put a state that dispersion binds, as it does a large adsorbed molecule, far too high. The methods' agreement is therefore also counted without it."], "members": [{"member": "Cl* + H* → HCl(g), at neighbouring atoms of two dimers in one row (Si–Cl and Si–H)", "r²SCAN+rVV10": 3.18, "HSE06-D3(BJ)": 3.18, "rev-vdW-DF2": 3.12, "RPBE": 2.76, "ωB97M-V": 3.54}, {"member": "H* + H* → H₂(g), at neighbouring atoms of two dimers in one row (Si–H and Si–H)", "r²SCAN+rVV10": 2.33, "HSE06-D3(BJ)": 2.35, "rev-vdW-DF2": 2.26, "RPBE": 2.11, "ωB97M-V": 2.74}], "agreement": {"margin": 0.03, "all methods but RPBE": {"on_each_member's_sign": {"agree": 2, "disagree": 0}, "on_each_pair's_order": {"agree": 1, "disagree": 0}}, "all methods": {"on_each_member's_sign": {"agree": 2, "disagree": 0}, "on_each_pair's_order": {"agree": 1, "disagree": 0}}, "HSE06-D3(BJ) against r²SCAN+rVV10": {"on_each_member's_sign": {"agree": 2, "disagree": 0}, "on_each_pair's_order": {"agree": 1, "disagree": 0}, "mean_difference": 0.01, "mean_absolute_difference_as_percent_of_the_mean_size": 0.4, "mean_absolute_difference_in_changes_between_members_as_percent_of_their_mean_size": 2.4}, "rev-vdW-DF2 against r²SCAN+rVV10": {"on_each_member's_sign": {"agree": 2, "disagree": 0}, "on_each_pair's_order": {"agree": 1, "disagree": 0}, "mean_difference": -0.065, "mean_absolute_difference_as_percent_of_the_mean_size": 2.4, "mean_absolute_difference_in_changes_between_members_as_percent_of_their_mean_size": 1.2}, "ωB97M-V against r²SCAN+rVV10": {"on_each_member's_sign": {"agree": 2, "disagree": 0}, "on_each_pair's_order": {"agree": 1, "disagree": 0}, "mean_difference": 0.385, "mean_absolute_difference_as_percent_of_the_mean_size": 14.0, "mean_absolute_difference_in_changes_between_members_as_percent_of_their_mean_size": 5.9}, "RPBE against r²SCAN+rVV10": {"on_each_member's_sign": {"agree": 2, "disagree": 0}, "on_each_pair's_order": {"agree": 1, "disagree": 0}, "mean_difference": -0.32, "mean_absolute_difference_as_percent_of_the_mean_size": 11.6, "mean_absolute_difference_in_changes_between_members_as_percent_of_their_mean_size": 23.5}}}]}